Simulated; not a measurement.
{"formula": "Ti4O7", "space_group": "P-1", "property": "relaxed structure and ground state", "method": {"name": "r²SCAN", "program": "dft", "in_general": "The crystal is relaxed with density functional theory in a plane-wave PAW code, using r²SCAN, a meta-GGA functional, with spin. DFT starts from a learned potential's guess (PET-MAD or PET-OMat) where that lies near the starting structure, and from the starting structure too where the guess goes far. A few collinear magnetic orders are tried wherever a moment survives, and the relaxation keeps the starting symmetry unless such an order lowers it. All this is at 0 K, for perfectly ordered crystals, without zero-point energy, spin–orbit coupling, a Hubbard U or long-range dispersion forces.", "caveats": ["The ground state's runs didn't search the filling of the open d or f shell, so a state of lower energy, perhaps with a gap, may have been missed."]}, "structure": {"cell": {"a": 5.593, "b": 6.924, "c": 7.112, "alpha": 64.17, "beta": 71.09, "gamma": 74.89}, "sites": [["Ti", "2i", 0.1773, 0.1019, 0.26], ["Ti", "2i", 0.194, 0.0997, 0.7604], ["Ti", "2i", 0.2768, 0.6275, 0.5909], ["Ti", "2i", 0.2887, 0.6294, 0.087], ["O", "2i", 0.0276, 0.1698, 0.5227], ["O", "2i", 0.0869, 0.3833, 0.7633], ["O", "2i", 0.1749, 0.7794, 0.7995], ["O", "2i", 0.2052, 0.9465, 0.0655], ["O", "2i", 0.3535, 0.3359, 0.0862], ["O", "2i", 0.3948, 0.5313, 0.3465], ["O", "2i", 0.4631, 0.8958, 0.37]], "relaxed_in": "r²SCAN", "starting_structure": "a measured one from the Crystallography Open Database", "before_relaxation": {"space_group": "P-1", "cell": {"a": 5.594, "b": 6.913, "c": 7.13, "alpha": 64.09, "beta": 70.98, "gamma": 75.32}, "sites": [["Ti", "2i", 0.1813, 0.0987, 0.2582], ["Ti", "2i", 0.1875, 0.1005, 0.7573], ["Ti", "2i", 0.2826, 0.6281, 0.5915], ["Ti", "2i", 0.2828, 0.6319, 0.0892], ["O", "2i", 0.0271, 0.1692, 0.5218], ["O", "2i", 0.0862, 0.3862, 0.7631], ["O", "2i", 0.1762, 0.7792, 0.8001], ["O", "2i", 0.2091, 0.9468, 0.0622], ["O", "2i", 0.3536, 0.3404, 0.083], ["O", "2i", 0.3915, 0.5318, 0.3456], ["O", "2i", 0.4602, 0.8956, 0.373]]}}, "values": {"volume_Å3_per_atom": 10.55, "density_g_per_cm3": 4.34, "formation_energy_eV_per_atom": -3.264, "cohesive_energy_eV_per_atom": 6.78, "band_gap_eV": 0.0, "magnetic_order": "antiferromagnetic", "net_spin_moment_μB_per_formula_unit": 0.0, "largest_atomic_spin_moment_μB": 0.37}, "measured": ["Measured at an unlisted temperature: a = 5.594 Å, b = 6.913 Å, c = 7.130 Å, α = 64.09°, β = 70.98° and γ = 75.32° (Hodeau and Marezio, Journal of Solid State Chemistry, 1979; COD 1008049). The relaxed volume is 0.1% smaller. In the measured cell, the relaxed fractional coordinates put every atom within 0.05 Å of its measured place."], "notes_on_the_results": {"notes": ["Relaxed Ti₄O₇: space group P-1, 22 atoms in the primitive cell, 10.55 Å³ per atom, 4.34 g/cm³", "Neighbours: Ti1, Ti2, Ti3 and Ti4 have 6 O at 1.84 to 2.20 Å [TiO₆ octahedron, uneven bonds, angles 76 to 105°]. O1, O3 and O4 have 4 Ti at 1.97 to 2.20 Å. O2, O5 and O6 have 3 Ti at 1.85 to 2.03 Å. O7 has 3 Ti (1 at 1.84, 1 at 1.96 and 1 at 2.10 Å). The shortest Ti–Ti distance is 2.86 Å.", "Formation energy: −3.264 eV per atom, from ω-Ti (space group P6/mmm, lower in r²SCAN than its usual form) and O₂ molecules.", "Cohesive energy: 6.78 eV per atom, from free atoms. The elements' own are Ti 4.68, O 2.84. The calculated values leave out spin–orbit coupling, which lowers the cohesive energy of this crystal by 0.02 eV per atom, to 6.76. That estimate has only the changes in the elements' own cohesive energies.", "Magnetism: antiferromagnetic, with no net moment. Spins are parallel out to 2.94 Å, and opposed in all of the Ti1–Ti3 pairs at 3.13 Å and in all of the Ti1–Ti1 pairs at 3.23 Å. The moments within atomic spheres, whose radii are about 0.4 of each atom's shortest bond and so grow with it, are Ti1 ±0.28, Ti2 ±0.09, Ti3 ±0.36, Ti4 ±0.37 μB.", "This is the lowest state found from 44 collinear starts. On the structure relaxed from parallel spins, rougher runs with fewer k-points give the states these energies in meV per magnetic atom, by the share of pairs that are opposed: this order (none of Ti4–Ti4 at 2.87 Å, none of Ti3–Ti3 at 2.95 Å, all of Ti1–Ti3 at 3.13 Å, none of Ti3–Ti4 at 3.48 Å, none at 3.55 Å, none of Ti1–Ti4 at 3.55 Å and all at 3.81 Å), −3.2; parallel, 0; none of Ti4–Ti4 at 2.87 Å, all of Ti3–Ti3 at 2.95 Å, all of Ti1–Ti3 at 3.13 Å, none of Ti3–Ti4 at 3.48 Å, all at 3.55 Å, none of Ti1–Ti4 at 3.55 Å and none at 3.81 Å, +3.1; all of Ti4–Ti4 at 2.87 Å, all of Ti3–Ti3 at 2.95 Å, all of Ti1–Ti3 at 3.13 Å, none of Ti3–Ti4 at 3.48 Å, all at 3.55 Å, all of Ti1–Ti4 at 3.55 Å and none at 3.81 Å, +16.7. With each relaxed and with the full k-points, this state lies 4.2 meV per magnetic atom below parallel spins. The list leaves out further states, from +3.4 up. The atoms that count as magnetic here are 3/4 of the Ti.", "Band gap (r²SCAN): none, as the valence and conduction bands overlap, by at least 0.09 eV. The density of states at the Fermi level, averaged over about 0.1 eV, is 0.25 per eV per atom."]}, "run_times": {"this_calculation": ["The learned potential PET-MAD, first guess at the structure, which DFT may not use (22 atoms): 12 s on 4 vCPUs (AMD EPYC).", "r²SCAN single point, 53 runs: from 6 s (22 atoms, 80 k-points, light settings) to 7.2 min (44 atoms, 40 k-points, spin-polarised, light settings) on 16 vCPUs, summing to 62 min.", "r²SCAN relaxation, 4 runs (spin-polarised): from 2.7 min (22 atoms, 175 k-points, 2 steps) to 7.5 min (22 atoms, 175 k-points, 13 steps) on 16 vCPUs, summing to 22 min.", "r²SCAN single point with band energies, 2 runs (44 atoms, 216 k-points, spin-polarised): 4.9 min (bands at 30 k-points) and 8.7 min (bands at 274 k-points) on 16 vCPUs (Intel Xeon).", "Together these used 26 vCPU-hours."]}}